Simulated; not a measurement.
{"subject": "Diffusion of Ar along the (11-22)[1-100] symmetric tilt boundary of Ru (hcp)", "series": ["Solutes and the host's own atoms diffusing along the (11-22)[1-100] symmetric tilt boundary of Ru (hcp), in which the moving element changes", "Diffusion of Ar along grain boundaries of Ru (hcp), in which the boundary changes", "Diffusion of Ar along the (11-22)[1-100] symmetric tilt boundary of metals, in which the host changes"], "method": "Plane-wave PAW r²SCAN, at a cutoff of 450 eV, with no spin–orbit coupling, zero-point energy, tunnelling or entropy. The periodic cell has 176 sites and one defect, 10.1 Å from its images. Its size is fixed, as are the atoms at its second boundary, 12.7 Å away. The perfect crystal's cell has 96 sites, and meshes that are about as dense. A learned potential proposed the defect's forms and the hops between them, some of several atoms at once, within about 4.5 Å of the boundary. An optimiser of ours then relaxed on r²SCAN's forces the forms that might be lowest, and the forms and saddles of the lowest routes, aiming at 0.03 eV/Å, on 4 k-points and with a Gaussian smearing of 0.25 eV. Those runs had no spin. It passed by those of the host's hops that the potential, corrected by the case's DFT results, put about 0.3 eV or more under their route's top. Hops in which atoms pass from site to site in a ring round the cell were left out. Each relaxed hop was traced from end to end, in steps that move no atom by more than about 1 Å, so a short one may have no points but its ends and its top. No frequencies were calculated. Each energy is a single point on 25 k-points, with a search for lower electronic states, extrapolated from a smearing of 0.15 eV. There the program solves a few k-points and interpolates to the rest, and the search's trials take a coarser mesh. The other methods are such single points on r²SCAN's deciding structures, on 25 k-points, scaled to their own volume of Ru: PBEsol (360 eV, lengths × 0.9954) and RPBE (360 eV, lengths × 1.0116). Lengths, charges and moments are r²SCAN's. A route is a chain of hops that carries Ar on without end, at least partly along the named direction, and its migration barrier is its highest point over that defect's lowest form. A guest and its vacancy or extra atom travel together, within about half the cell's width, so routes on which they part are left out. Each activation energy counts from the lowest state in its own cell, so where the boundary binds the mover it can have a higher one than the crystal and still carry more. An activation energy adds the cost of forming that defect from the lowest state of Ar in the same cell, with the host's atoms taken from or given to the perfect crystal.", "known_errors": "In random cases without a gap, a second search, twice as hard and on another potential, changed the easiest direction's value by 0.03 eV on average (2% of the mean value), and by over 0.1 eV in 4 of 32, and the other direction's by 0.02 eV on average (1% of the mean value), and by over 0.1 eV in 3 of 32. In tests, mostly of metals' grain boundaries, a new search in a cell of about twice the area changed the easiest direction's value by 0.15 eV on average (8% of the mean value), and by over 0.1 eV in 7 of 12, and the other direction's by 0.13 eV on average (6% of the mean value), and by over 0.1 eV in 3 of 11. One ordered boundary or interface at 0 K isn't a real one, which is more disordered and has many routes.", "lab_check": "This sort missed its lab check, of activation energies in metals. Differences between guests in one metal were off by 0.41 eV, or 148% of their measured size. Differences between metals' self-diffusion were off by 0.50 eV, or 54% of their measured size. Most guests' measurements are of the triple product, which includes segregation, and were compared with the route's top over the guest in the perfect crystal. The median of three of our higher-energy boundaries stood for a polycrystal. Each was taken in its easiest direction, though a real polycrystal needs the harder ones too.", "clean_boundary": {"method": "r²SCAN", "crystal": "hcp", "disorientation_deg": 64.8, "energy_J_m2": 0.768, "excess_volume_A": 0.13, "work_of_separation_J_m2": 6.07, "roomiest_hole_radius_A": 2.03, "roomiest_hole_radius_in_the_bulk_A": 1.89, "repeat_in_coincidence_cells": 1, "found_by": "A search of 2,347 trials on interatomic potentials, ranked by the learned PET-MAD, varied the grains' slide, the boundary's number of atoms and its repeat, at the crystal's composition. r²SCAN relaxed the lowest candidates, and this is the lowest of those that ended soundly, or the simplest that ties with it."}, "in_the_perfect_crystal": [{"defect": "Ar on a site", "searched": {"PET-MAD": {"starts": 5, "forms": 1}, "r²SCAN": {"forms": 1}}, "forms": [{"form": "A", "Ar": {"neighbours_A": {"Ru": [2.72, 2.72, 2.72, 2.72, 2.73, 2.73, 2.79, 2.8, 2.8, 2.8, 2.8, 2.8]}, "next_atom_beyond_those_A": 3.76, "Voronoi_volume_A3": 14.9, "from_the_nearest_Ru_site_A": 0.0, "Bader_charge_e": -0.15}, "over_the_lowest_form_eV": {"r²SCAN": 0.0}}], "lowest_form_over_the_lowest_state_of_Ar_here_eV": {"r²SCAN": 0.0, "PBEsol": 0.0, "RPBE": 0.0}}, {"defect": "Ar in place of Ru, with one Ru vacancy", "searched": {"PET-MAD": {"starts": 40, "forms": 12, "paths": 32}, "r²SCAN": {"forms": 3, "paths": 2, "further_tops_looked_at": 1}}, "forms": [{"form": "A", "Ar": {"neighbours_A": {"Ru": [2.44, 2.44, 2.45, 2.45]}, "next_atom_beyond_those_A": 3.06, "Voronoi_volume_A3": 17.7, "from_the_nearest_Ru_site_A": 1.32, "Bader_charge_e": -0.13}, "emptiest_Ru_site_before_it_was_emptied": {"neighbours_A": {"Ru": [2.64, 2.64, 2.64, 2.64, 2.64, 2.64, 2.7, 2.7, 2.7, 2.7, 2.7, 2.7]}, "next_atom_beyond_those_A": 3.78, "Voronoi_volume_A3": 13.5}, "nearest_atom_to_that_site_now_A": 1.32, "Ar_to_that_A": 1.32, "over_the_lowest_form_eV": {"r²SCAN": 0.0}}, {"form": "B", "Ar": {"neighbours_A": {"Ru": [2.41, 2.41, 2.45, 2.51]}, "next_atom_beyond_those_A": 3.01, "Voronoi_volume_A3": 17.6, "from_the_nearest_Ru_site_A": 1.35, "Bader_charge_e": -0.13}, "emptiest_Ru_site_before_it_was_emptied": {"neighbours_A": {"Ru": [2.64, 2.64, 2.64, 2.64, 2.64, 2.64, 2.7, 2.7, 2.7, 2.7, 2.7, 2.7]}, "next_atom_beyond_those_A": 3.78, "Voronoi_volume_A3": 13.5}, "nearest_atom_to_that_site_now_A": 1.36, "Ar_to_that_A": 1.36, "over_the_lowest_form_eV": {"r²SCAN": 0.12}}, {"form": "C", "Ar": {"neighbours_A": {"Ru": [2.63, 2.69, 2.71, 2.73, 2.75, 2.75, 2.76, 2.78, 2.82, 2.85, 2.86, 2.92]}, "next_atom_beyond_those_A": 3.65, "Voronoi_volume_A3": 15.0, "from_the_nearest_Ru_site_A": 0.15, "Bader_charge_e": -0.14}, "emptiest_Ru_site_before_it_was_emptied": {"neighbours_A": {"Ru": [2.64, 2.64, 2.64, 2.64, 2.64, 2.64, 2.7, 2.7, 2.7, 2.7, 2.7, 2.7]}, "next_atom_beyond_those_A": 3.78, "Voronoi_volume_A3": 13.5}, "nearest_atom_to_that_site_now_A": 2.47, "Ar_to_that_A": 4.5, "over_the_lowest_form_eV": {"r²SCAN": 2.01}}], "lowest_form_over_the_lowest_state_of_Ar_here_eV": {"r²SCAN": 0.61, "PBEsol": 0.9, "RPBE": 0.64}, "main_hops": [{"hop": 1, "between_forms": ["A", "C"], "atoms_that_move_A": [["Ru", 2.63], ["Ar", 1.22]], "Ar_at_the_top": {"neighbours_A": {"Ru": [2.44, 2.44, 2.64, 2.72, 2.81, 2.91, 2.91, 3.01, 3.02, 3.03]}, "next_atom_beyond_those_A": 3.17, "Voronoi_volume_A3": 15.9, "Bader_charge_e": -0.14}, "top_over_its_two_ends_eV": {"r²SCAN": [3.01, 0.99]}, "top_over_the_lowest_form_eV": {"r²SCAN": 3.01}}, {"hop": 2, "between_forms": ["B", "C"], "atoms_that_move_A": [["Ru", 2.46], ["Ar", 1.22]], "Ar_at_the_top": {"neighbours_A": {"Ru": [2.46, 2.53, 2.54, 2.58, 2.77, 2.84, 2.96, 3.04, 3.11, 3.11, 3.11]}, "next_atom_beyond_those_A": 3.31, "Voronoi_volume_A3": 15.9, "Bader_charge_e": -0.14}, "top_over_its_two_ends_eV": {"r²SCAN": [2.98, 1.09]}, "top_over_the_lowest_form_eV": {"r²SCAN": 3.1}}], "lowest_route_in_any_direction": {"hops_in_a_repeat": 8, "repeat_A": 4.26, "highest_hop": 2, "migration_barrier_eV": {"r²SCAN": 3.1, "PBEsol": 3.18, "RPBE": 2.87}}}, {"defect": "Ar as an interstitial, or on a site beside an interstitial Ru atom", "not_calculated": "The learned potential put this defect's forms, and any routes that it found, over 1 eV above another's."}], "at_the_boundary": [{"defect": "Ar on a site", "searched": {"PET-MAD": {"starts": 20, "forms": 4}, "r²SCAN": {"forms": 2}}, "forms": [{"form": "A", "Ar": {"height_A": 1.03, "neighbours_A": {"Ru": [2.37, 2.64, 2.67, 2.7, 2.72, 2.81, 2.83, 2.9, 2.94, 2.94, 2.99]}, "next_atom_beyond_those_A": 3.44, "Voronoi_volume_A3": 15.4, "from_the_nearest_Ru_site_A": 0.3, "Bader_charge_e": -0.15}, "over_the_lowest_form_eV": {"r²SCAN": 0.0}}], "lowest_form_over_the_lowest_state_of_Ar_here_eV": {"r²SCAN": 0.03, "PBEsol": 0.0, "RPBE": 0.04}}, {"defect": "Ar in place of Ru, with one Ru vacancy", "searched": {"PET-MAD": {"starts": 164, "forms": 115, "paths": 440}, "r²SCAN": {"forms": 12, "paths": 13, "further_tops_looked_at": 5}}, "forms": [{"form": "A", "Ar": {"height_A": 0.0, "neighbours_A": {"Ru": [2.51, 2.53, 2.56]}, "next_atom_beyond_those_A": 2.9, "Voronoi_volume_A3": 18.8, "from_the_nearest_Ru_site_A": 1.25, "Bader_charge_e": -0.1}, "emptiest_Ru_site_before_it_was_emptied": {"height_A": 1.25, "neighbours_A": {"Ru": [2.5, 2.61, 2.63, 2.65, 2.65, 2.67, 2.67, 2.67, 2.68, 2.75, 2.76]}, "next_atom_beyond_those_A": 3.64, "Voronoi_volume_A3": 13.8}, "nearest_atom_to_that_site_now_A": 1.25, "Ar_to_that_A": 1.25, "over_the_lowest_form_eV": {"r²SCAN": 0.0}}, {"form": "B", "Ar": {"height_A": 1.18, "neighbours_A": {"Ru": [2.44, 2.44, 2.53, 2.73, 2.81, 3.04]}, "next_atom_beyond_those_A": 3.08, "Voronoi_volume_A3": 17.9, "from_the_nearest_Ru_site_A": 1.24, "Bader_charge_e": -0.12}, "emptiest_Ru_site_before_it_was_emptied": {"height_A": 1.25, "neighbours_A": {"Ru": [2.5, 2.61, 2.63, 2.65, 2.65, 2.67, 2.67, 2.67, 2.68, 2.75, 2.76]}, "next_atom_beyond_those_A": 3.64, "Voronoi_volume_A3": 13.8}, "nearest_atom_to_that_site_now_A": 1.42, "Ar_to_that_A": 1.42, "over_the_lowest_form_eV": {"r²SCAN": 0.63}}, {"form": "C", "Ar": {"height_A": 0.0, "neighbours_A": {"Ru": [2.48, 2.48, 2.54, 2.54]}, "next_atom_beyond_those_A": 3.05, "Voronoi_volume_A3": 18.8, "from_the_nearest_Ru_site_A": 1.25, "Bader_charge_e": -0.11}, "emptiest_Ru_site_before_it_was_emptied": {"height_A": 0.0, "neighbours_A": {"Ru": [2.65, 2.65, 2.67, 2.67, 2.69, 2.69, 2.73, 2.73, 2.75, 2.75, 2.76, 2.76]}, "next_atom_beyond_those_A": 3.81, "Voronoi_volume_A3": 14.2}, "nearest_atom_to_that_site_now_A": 1.41, "Ar_to_that_A": 1.41, "over_the_lowest_form_eV": {"r²SCAN": 0.93}}, {"form": "D", "Ar": {"height_A": 0.0, "neighbours_A": {"Ru": [2.56, 2.68, 2.69, 2.74, 2.74, 2.82, 2.83, 2.9, 2.9, 2.91, 2.91, 3.02]}, "next_atom_beyond_those_A": 3.54, "Voronoi_volume_A3": 15.7, "from_the_nearest_Ru_site_A": 0.28, "Bader_charge_e": -0.14}, "emptiest_Ru_site_before_it_was_emptied": {"height_A": 1.25, "neighbours_A": {"Ru": [2.5, 2.61, 2.63, 2.65, 2.65, 2.67, 2.67, 2.67, 2.68, 2.75, 2.76]}, "next_atom_beyond_those_A": 3.64, "Voronoi_volume_A3": 13.8}, "nearest_atom_to_that_site_now_A": 2.39, "Ar_to_that_A": 5.34, "over_the_lowest_form_eV": {"r²SCAN": 2.4}}, {"form": "E", "Ar": {"height_A": 0.97, "neighbours_A": {"Ru": [2.33, 2.54, 2.54, 2.73, 2.78, 2.82, 2.88, 2.94, 2.94, 3.07, 3.13]}, "next_atom_beyond_those_A": 3.53, "Voronoi_volume_A3": 15.4, "from_the_nearest_Ru_site_A": 0.44, "Bader_charge_e": -0.16}, "emptiest_Ru_site_before_it_was_emptied": {"height_A": 1.25, "neighbours_A": {"Ru": [2.5, 2.61, 2.63, 2.65, 2.65, 2.67, 2.67, 2.67, 2.68, 2.75, 2.76]}, "next_atom_beyond_those_A": 3.64, "Voronoi_volume_A3": 13.8}, "nearest_atom_to_that_site_now_A": 2.41, "Ar_to_that_A": 3.27, "over_the_lowest_form_eV": {"r²SCAN": 2.52}}], "lowest_form_over_the_lowest_state_of_Ar_here_eV": {"r²SCAN": 0.0, "PBEsol": 0.27, "RPBE": 0.0}, "main_hops": [{"hop": 1, "between_forms": ["B", "E"], "atoms_that_move_A": [["Ru", 2.4], ["Ar", 1.02]], "Ar_at_the_top": {"height_A": 1.16, "neighbours_A": {"Ru": [2.45, 2.58, 2.6, 2.63, 2.65, 2.8, 2.93, 3.07, 3.09, 3.1, 3.14]}, "next_atom_beyond_those_A": 3.4, "Voronoi_volume_A3": 15.8, "Bader_charge_e": -0.16, "moment_muB": 0.03}, "top_over_its_two_ends_eV": {"r²SCAN": [2.38, 0.49]}, "top_over_the_lowest_form_eV": {"r²SCAN": 3.01}}, {"hop": 2, "between_forms": ["A", "E"], "atoms_that_move_A": [["Ru", 2.68], ["Ar", 1.0]], "Ar_at_the_top": {"height_A": 0.79, "neighbours_A": {"Ru": [2.36, 2.44, 2.48]}, "next_atom_beyond_those_A": 2.85, "Voronoi_volume_A3": 15.7, "Bader_charge_e": -0.14}, "top_over_its_two_ends_eV": {"r²SCAN": [3.14, 0.62]}, "top_over_the_lowest_form_eV": {"r²SCAN": 3.14}}, {"hop": 3, "between_forms": ["D", "one that isn't listed"], "atoms_that_move_A": [["Ru", 2.53]], "Ru_at_the_top": {"height_A": 1.07, "neighbours_A": {"Ru": [2.44, 2.54, 2.54, 2.56, 2.61, 2.71, 2.94, 3.01, 3.17, 3.19]}, "next_atom_beyond_those_A": 3.51, "Voronoi_volume_A3": 16.7, "Bader_charge_e": 0.06}, "top_over_the_lowest_form_eV": {"r²SCAN": 3.55}}, {"hop": 4, "between_forms": ["C", "D"], "atoms_that_move_A": [["Ru", 2.56], ["Ar", 1.69]], "Ar_at_the_top": {"height_A": 0.07, "neighbours_A": {"Ru": [2.51, 2.52, 2.59, 2.6]}, "next_atom_beyond_those_A": 2.88, "Voronoi_volume_A3": 16.7, "Bader_charge_e": -0.13}, "top_over_its_two_ends_eV": {"r²SCAN": [2.67, 1.19]}, "top_over_the_lowest_form_eV": {"r²SCAN": 3.6}}], "lowest_route_along_[1-100]": {"hops_in_a_repeat": 17, "repeat_A": {"[1-100]": 4.68, "[11-2-3]": 0.0}, "highest_hop": 4, "migration_barrier_eV": {"r²SCAN": 3.6, "PBEsol": 3.68, "RPBE": 3.38}}, "lowest_route_along_[11-2-3]": {"hops_in_a_repeat": 8, "repeat_A": {"[1-100]": 0.0, "[11-2-3]": 5.05}, "highest_hop": 2, "migration_barrier_eV": {"r²SCAN": 3.14, "PBEsol": 3.06, "RPBE": 2.95}}}, {"defect": "Ar as an interstitial, or on a site beside an interstitial Ru atom", "searched": {"PET-MAD": {"starts": 120, "forms": 29, "paths": 882}, "r²SCAN": {"forms": 7, "paths": 3, "further_tops_looked_at": 20}}, "forms": [{"form": "A", "Ar": {"height_A": 0.0, "neighbours_A": {"Ru": [2.29, 2.3, 2.47, 2.48, 2.58, 2.59]}, "next_atom_beyond_those_A": 3.01, "Voronoi_volume_A3": 13.7, "from_the_nearest_Ru_site_A": 0.85, "Bader_charge_e": -0.2}, "Ru_atom_farthest_off_a_site": {"height_A": 0.0, "neighbours_A": {"Ar": [2.29], "Ru": [2.3, 2.43, 2.43, 2.49, 2.49, 2.54, 2.54]}, "next_atom_beyond_those_A": 3.36, "Voronoi_volume_A3": 12.2, "from_the_nearest_Ru_site_A": 1.59}, "Ar_to_that_A": 2.29, "host_atoms_well_off_their_sites": 1, "over_the_lowest_form_eV": {"r²SCAN": 0.0}}, {"form": "B", "Ar": {"height_A": 0.0, "neighbours_A": {"Ru": [2.25, 2.31, 2.31, 2.35]}, "next_atom_beyond_those_A": 2.65, "Voronoi_volume_A3": 13.1, "from_the_nearest_Ru_site_A": 1.12, "Bader_charge_e": -0.24}, "Ru_atom_farthest_off_a_site": {"height_A": 0.0, "neighbours_A": {"Ar": [2.25], "Ru": [2.26, 2.46, 2.47, 2.54, 2.55, 2.73, 2.73]}, "next_atom_beyond_those_A": 2.98, "Voronoi_volume_A3": 12.6, "from_the_nearest_Ru_site_A": 1.16}, "Ar_to_that_A": 2.25, "host_atoms_well_off_their_sites": 1, "over_the_lowest_form_eV": {"r²SCAN": 0.1}}, {"form": "C", "Ar": {"height_A": 0.01, "neighbours_A": {"Ru": [2.21, 2.27, 2.28, 2.29, 2.6, 2.61, 2.69, 2.7]}, "next_atom_beyond_those_A": 3.14, "Voronoi_volume_A3": 12.1, "from_the_nearest_Ru_site_A": 1.37, "Bader_charge_e": -0.28}, "host_atoms_well_off_their_sites": 1, "over_the_lowest_form_eV": {"r²SCAN": 0.2}}, {"form": "D", "Ar": {"height_A": 1.37, "neighbours_A": {"Ru": [2.28, 2.32, 2.43, 2.54, 2.74, 2.75, 2.78, 2.84]}, "next_atom_beyond_those_A": 2.95, "Voronoi_volume_A3": 14.0, "from_the_nearest_Ru_site_A": 0.55, "Bader_charge_e": -0.21}, "Ru_atom_farthest_off_a_site": {"height_A": 0.11, "neighbours_A": {"Ru": [2.27, 2.3, 2.47, 2.52, 2.61, 2.61, 2.69], "Ar": [2.28]}, "next_atom_beyond_those_A": 3.23, "Voronoi_volume_A3": 12.5, "from_the_nearest_Ru_site_A": 1.57}, "Ar_to_that_A": 2.28, "host_atoms_well_off_their_sites": 1, "over_the_lowest_form_eV": {"r²SCAN": 0.44}}], "lowest_form_over_the_lowest_state_of_Ar_here_eV": {"r²SCAN": 3.54, "PBEsol": 3.53, "RPBE": 3.4}, "main_hops": [{"hop": 1, "between_forms": ["B", "C"], "atoms_that_move_A": [["Ar", 3.13], ["Ru", 1.16], ["Ru", 0.86]], "Ar_at_the_top": {"height_A": 0.16, "neighbours_A": {"Ru": [2.13, 2.13, 2.2, 2.21]}, "next_atom_beyond_those_A": 2.49, "Voronoi_volume_A3": 11.2, "Bader_charge_e": -0.36}, "top_over_its_two_ends_eV": {"r²SCAN": [1.26, 1.16]}, "top_over_the_lowest_form_eV": {"r²SCAN": 1.36}}, {"hop": 2, "between_forms": ["C", "D"], "atoms_that_move_A": [["Ar", 3.06], ["Ru", 1.78], ["Ru", 0.87]], "Ar_at_the_top": {"height_A": 0.98, "neighbours_A": {"Ru": [2.14, 2.17, 2.19, 2.22]}, "next_atom_beyond_those_A": 2.65, "Voronoi_volume_A3": 12.7, "Bader_charge_e": -0.28}, "top_over_its_two_ends_eV": {"r²SCAN": [1.76, 1.52]}, "top_over_the_lowest_form_eV": {"r²SCAN": 1.95}}], "lowest_route_along_[1-100]": {"hops_in_a_repeat": 5, "repeat_A": {"[1-100]": 4.68, "[11-2-3]": 5.05}, "highest_hop": 2, "migration_barrier_eV": {"r²SCAN": 1.95, "PBEsol": 1.97, "RPBE": 1.94}}, "lowest_route_along_[11-2-3]": {"hops_in_a_repeat": 4, "repeat_A": {"[1-100]": 0.0, "[11-2-3]": 5.05}, "highest_hop": 1, "migration_barrier_eV": {"r²SCAN": 1.36, "PBEsol": 1.16, "RPBE": 1.37}}}], "result": {"in the perfect crystal": {"carried_in_r²SCAN_by": "Ar in place of Ru, with one Ru vacancy", "activation_energy_eV": {"r²SCAN": 3.72, "PBEsol": 4.08, "RPBE": 3.51}}, "along [1-100]": {"carried_in_r²SCAN_by": "Ar in place of Ru, with one Ru vacancy", "activation_energy_eV": {"r²SCAN": 3.6, "PBEsol": 3.95, "RPBE": 3.38}}, "along [11-2-3]": {"carried_in_r²SCAN_by": "Ar in place of Ru, with one Ru vacancy", "activation_energy_eV": {"r²SCAN": 3.14, "PBEsol": 3.32, "RPBE": 2.95}}, "segregation_energy_eV_negative_if_bound": {"r²SCAN": -1.11, "PBEsol": -1.06, "RPBE": -1.02}, "easiest_top_over_the_lowest_state_in_the_perfect_crystal_eV": {"r²SCAN": 2.03, "PBEsol": 2.26, "RPBE": 1.93}, "easiest_direction_less_the_perfect_crystal_eV": {"r²SCAN": -0.58, "PBEsol": -0.76, "RPBE": -0.56}, "agreement": "The methods agree on the sign. In r²SCAN, PBEsol and RPBE the activation energy is lower along the boundary. They span 0.20 eV, or 26% of the largest.", "with_the_segregation_energy_counted": {"about": "That difference plus the segregation energy is the change in the activation energy of the flux of Ar, while it's dilute and in equilibrium with the perfect crystal. A strongly bound one soon fills its sites, and then gains less.", "easiest_direction_less_the_perfect_crystal_eV": {"r²SCAN": -1.69, "PBEsol": -1.82, "RPBE": -1.58}, "agreement": "The methods agree on the sign. In r²SCAN, PBEsol and RPBE that flux has a lower activation energy along the boundary. They span 0.24 eV, or 13% of the largest."}, "log10_rates": {"about": "The common logarithm of (kT/h) exp(−E/kT), per second, with that activation energy as E. The prefactor is assumed, and entropies and correlation are left out, so it may be off by a few powers of ten.", "at_100_C": {"easiest direction": {"r²SCAN": -29.5, "PBEsol": -31.9, "RPBE": -27.0, "spread": 4.9}, "perfect crystal": {"r²SCAN": -37.4, "PBEsol": -42.2, "RPBE": -34.5, "spread": 7.7}}, "at_400_C": {"easiest direction": {"r²SCAN": -10.4, "PBEsol": -11.7, "RPBE": -8.9, "spread": 2.8}, "perfect crystal": {"r²SCAN": -14.7, "PBEsol": -17.4, "RPBE": -13.1, "spread": 4.3}}}}, "structures": {"of": "Ar in place of Ru, with one Ru vacancy, at the boundary, relaxed in r²SCAN", "cell_A": [[9.3673, 5.0477, 0.0], [0.0, 10.0955, 0.0], [0.0, 0.0, 25.3809]], "boundary_at_z_A": 12.69, "symbols": "Ru Ru Ru Ru Ru Ru Ru Ru Ru Ru Ru Ru Ru Ru Ru Ru Ru Ru Ru Ru Ru Ru Ru Ru Ru Ru Ru Ru Ru Ru Ru Ru Ru Ru Ru Ru Ru Ru Ru Ru Ru Ru Ru Ru Ru Ru Ru Ru Ru Ru Ru Ru Ru Ru Ru Ru Ru Ru Ru Ru Ru Ru Ru Ru Ru Ru Ru Ru Ru Ru Ru Ru Ru Ru Ru Ru Ru Ru Ru Ru Ru Ru Ru Ru Ru Ru Ru Ru Ru Ru Ru Ru Ru Ru Ru Ru Ru Ru Ru Ru Ru Ru Ru Ru Ru Ru Ru Ru Ru Ru Ru Ru Ru Ru Ru Ru Ru Ru Ru Ru Ru Ru Ru Ru Ru Ru Ru Ru Ru Ru Ru Ru Ru Ru Ru Ru Ru Ru Ru Ru Ru Ru Ru Ru Ru Ru Ru Ru Ru Ru Ru Ru Ru Ru Ru Ru Ru Ru Ru Ru Ru Ru Ru Ru Ru Ru Ru Ru Ru Ru Ru Ru Ru Ru Ar", "lowest_form_A": [[0.76, 2.33, 0.0], [1.58, 4.86, 0.0], [3.11, 3.06, 1.25], [3.92, 0.54, 1.25], [3.11, 3.06, 24.13], [3.92, 0.54, 24.13], [0.76, 7.38, 0.0], [1.58, 9.9, 0.0], [3.11, 8.11, 1.25], [3.92, 5.59, 1.25], [3.11, 8.11, 24.13], [3.92, 5.59, 24.13], [5.45, 7.38, 0.0], [6.26, 9.9, 0.0], [7.79, 8.11, 1.25], [8.6, 5.59, 1.25], [7.79, 8.11, 24.13], [8.6, 5.59, 24.13], [5.45, 12.43, 0.0], [6.26, 14.95, 0.0], [7.79, 13.16, 1.25], [8.6, 10.64, 1.25], [7.79, 13.16, 24.13], [8.6, 10.64, 24.13], [1.58, 1.25, 2.33], [0.76, 3.77, 2.33], [3.91, 1.97, 3.51], [3.12, 4.5, 3.51], [1.56, 2.69, 4.63], [0.79, 0.17, 4.63], [3.91, 3.43, 5.79], [3.12, 0.91, 5.78], [0.78, 1.62, 6.91], [1.56, 4.14, 6.92], [3.12, 2.35, 8.08], [3.9, 4.88, 8.07], [0.8, 3.08, 9.24], [1.57, 0.56, 9.2], [3.92, 1.27, 10.34], [3.1, 3.81, 10.35], [0.73, 4.55, 11.42], [4.02, 2.69, 12.69], [3.18, 0.14, 12.69], [0.73, 4.55, 13.96], [3.1, 3.81, 15.03], [3.92, 1.27, 15.04], [0.8, 3.08, 16.14], [1.57, 0.56, 16.19], [3.12, 2.35, 17.3], [3.9, 4.88, 17.31], [0.78, 1.62, 18.47], [1.56, 4.14, 18.46], [3.91, 3.43, 19.59], [3.12, 0.91, 19.6], [1.56, 2.69, 20.75], [0.78, 0.17, 20.75], [3.91, 1.97, 21.87], [3.12, 4.5, 21.87], [0.76, 3.77, 23.06], [1.58, 1.25, 23.06], [1.58, 6.3, 2.32], [0.76, 8.82, 2.33], [3.9, 7.02, 3.51], [3.12, 9.54, 3.51], [1.56, 7.74, 4.62], [0.78, 5.22, 4.62], [3.9, 8.48, 5.78], [3.12, 5.94, 5.79], [0.78, 6.66, 6.91], [1.56, 9.2, 6.93], [3.13, 7.4, 8.07], [3.9, 9.93, 8.06], [0.78, 8.12, 9.18], [1.57, 5.59, 9.19], [3.91, 6.31, 10.36], [3.1, 8.84, 10.36], [1.58, 7.02, 11.44], [0.8, 9.5, 11.46], [3.93, 7.75, 12.69], [3.11, 5.21, 12.69], [1.58, 7.03, 13.94], [0.8, 9.5, 13.92], [3.1, 8.83, 15.03], [3.91, 6.31, 15.02], [0.78, 8.12, 16.2], [1.57, 5.59, 16.19], [3.13, 7.4, 17.32], [3.9, 9.93, 17.32], [0.78, 6.66, 18.47], [1.56, 9.2, 18.45], [3.9, 8.47, 19.6], [3.12, 5.94, 19.59], [1.56, 7.74, 20.76], [0.78, 5.22, 20.76], [3.91, 7.02, 21.87], [3.12, 9.54, 21.87], [0.76, 8.82, 23.06], [1.58, 6.3, 23.06], [6.26, 6.3, 2.32], [5.45, 8.82, 2.33], [8.59, 7.02, 3.5], [7.8, 9.54, 3.51], [6.24, 7.74, 4.62], [5.46, 5.22, 4.62], [8.59, 8.48, 5.79], [7.8, 5.95, 5.78], [5.47, 6.66, 6.91], [6.25, 9.19, 6.91], [7.81, 7.4, 8.06], [8.6, 9.92, 8.07], [5.46, 8.12, 9.18], [6.28, 5.6, 9.2], [8.58, 6.31, 10.35], [7.8, 8.85, 10.35], [6.26, 7.04, 11.43], [5.44, 9.55, 11.44], [8.48, 7.76, 12.69], [7.78, 5.24, 12.69], [6.26, 7.04, 13.95], [5.44, 9.55, 13.94], [7.8, 8.84, 15.03], [8.58, 6.31, 15.04], [5.46, 8.12, 16.2], [6.28, 5.6, 16.18], [7.81, 7.4, 17.32], [8.6, 9.92, 17.31], [5.47, 6.66, 18.47], [6.25, 9.19, 18.47], [8.59, 8.48, 19.59], [7.8, 5.95, 19.6], [6.24, 7.74, 20.76], [5.46, 5.22, 20.76], [8.59, 7.02, 21.88], [7.8, 9.54, 21.87], [5.44, 8.82, 23.06], [6.26, 6.3, 23.06], [6.26, 11.34, 2.32], [5.45, 13.87, 2.33], [8.59, 12.07, 3.51], [7.8, 14.59, 3.5], [6.25, 12.79, 4.63], [5.47, 10.26, 4.63], [8.59, 13.53, 5.78], [7.81, 11.0, 5.79], [5.46, 11.71, 6.91], [6.25, 14.23, 6.9], [7.8, 12.44, 8.07], [8.59, 14.97, 8.06], [5.46, 13.18, 9.19], [6.23, 10.65, 9.2], [8.61, 11.37, 10.37], [7.8, 13.89, 10.36], [6.27, 12.09, 11.43], [5.47, 14.61, 11.44], [8.58, 12.8, 12.69], [7.75, 10.3, 12.69], [6.27, 12.09, 13.95], [5.47, 14.61, 13.94], [7.8, 13.89, 15.02], [8.61, 11.37, 15.01], [5.46, 13.18, 16.2], [6.23, 10.65, 16.18], [7.8, 12.44, 17.31], [8.59, 14.97, 17.32], [5.46, 11.72, 18.47], [6.25, 14.23, 18.48], [8.59, 13.53, 19.6], [7.81, 11.0, 19.59], [6.25, 12.79, 20.76], [5.46, 10.26, 20.76], [8.59, 12.07, 21.87], [7.8, 14.59, 21.88], [5.45, 13.87, 23.06], [6.26, 11.34, 23.06], [1.54, 2.07, 12.69]], "top_of_the_easiest_route_A": [[0.76, 2.33, 0.0], [1.58, 4.86, 0.0], [3.11, 3.06, 1.25], [3.92, 0.54, 1.25], [3.11, 3.06, 24.13], [3.92, 0.54, 24.13], [0.76, 7.38, 0.0], [1.58, 9.9, 0.0], [3.11, 8.11, 1.25], [3.92, 5.59, 1.25], [3.11, 8.11, 24.13], [3.92, 5.59, 24.13], [5.45, 7.38, 0.0], [6.26, 9.9, 0.0], [7.79, 8.11, 1.25], [8.6, 5.59, 1.25], [7.79, 8.11, 24.13], [8.6, 5.59, 24.13], [5.45, 12.43, 0.0], [6.26, 14.95, 0.0], [7.79, 13.16, 1.25], [8.6, 10.64, 1.25], [7.79, 13.16, 24.13], [8.6, 10.64, 24.13], [1.58, 1.25, 2.32], [0.76, 3.77, 2.33], [3.9, 1.97, 3.5], [3.11, 4.49, 3.51], [1.55, 2.68, 4.63], [0.77, 0.16, 4.63], [3.89, 3.42, 5.79], [3.11, 0.9, 5.78], [0.76, 1.62, 6.9], [1.54, 4.13, 6.92], [3.1, 2.34, 8.09], [3.88, 4.86, 8.06], [0.76, 3.08, 9.22], [1.54, 0.51, 9.14], [3.96, 1.24, 10.32], [3.11, 3.81, 10.35], [0.74, 4.52, 11.56], [4.0, 2.74, 12.77], [3.24, 0.14, 12.72], [1.33, 3.09, 13.76], [3.22, 3.87, 15.12], [3.89, 1.29, 15.03], [0.8, 3.12, 16.22], [1.58, 0.57, 16.19], [3.14, 2.36, 17.31], [3.94, 4.9, 17.36], [0.8, 1.64, 18.46], [1.58, 4.16, 18.49], [3.92, 3.44, 19.6], [3.13, 0.92, 19.6], [1.57, 2.7, 20.76], [0.8, 0.18, 20.75], [3.92, 1.98, 21.88], [3.13, 4.5, 21.88], [0.77, 3.78, 23.06], [1.58, 1.25, 23.06], [1.58, 6.29, 2.32], [0.76, 8.82, 2.33], [3.9, 7.02, 3.51], [3.11, 9.54, 3.51], [1.55, 7.73, 4.62], [0.77, 5.21, 4.62], [3.89, 8.46, 5.78], [3.11, 5.93, 5.79], [0.77, 6.65, 6.91], [1.54, 9.18, 6.93], [3.1, 7.38, 8.07], [3.88, 9.91, 8.06], [0.76, 8.08, 9.18], [1.54, 5.55, 9.24], [3.89, 6.3, 10.37], [3.08, 8.82, 10.36], [1.56, 7.0, 11.45], [0.74, 9.43, 11.44], [3.94, 7.73, 12.7], [3.09, 5.16, 12.69], [1.56, 6.98, 13.96], [0.82, 9.5, 13.93], [3.09, 8.83, 15.02], [3.93, 6.34, 15.02], [0.79, 8.12, 16.19], [1.56, 5.61, 16.16], [3.14, 7.4, 17.32], [3.92, 9.92, 17.31], [0.8, 6.68, 18.46], [1.58, 9.21, 18.44], [3.92, 8.49, 19.6], [3.13, 5.97, 19.6], [1.57, 7.75, 20.76], [0.79, 5.22, 20.76], [3.92, 7.03, 21.88], [3.12, 9.55, 21.87], [0.77, 8.82, 23.06], [1.58, 6.3, 23.06], [6.26, 6.29, 2.32], [5.44, 8.82, 2.32], [8.58, 7.01, 3.5], [7.8, 9.54, 3.5], [6.23, 7.73, 4.62], [5.45, 5.21, 4.62], [8.58, 8.47, 5.78], [7.79, 5.94, 5.78], [5.45, 6.65, 6.91], [6.23, 9.18, 6.9], [7.79, 7.4, 8.05], [8.58, 9.91, 8.06], [5.44, 8.1, 9.18], [6.26, 5.58, 9.19], [8.51, 6.29, 10.31], [7.78, 8.83, 10.35], [6.22, 7.01, 11.42], [5.44, 9.53, 11.43], [8.39, 7.84, 12.68], [7.78, 5.25, 12.67], [6.27, 7.05, 13.96], [5.43, 9.57, 13.95], [7.84, 8.87, 15.03], [8.66, 6.35, 14.97], [5.5, 8.14, 16.19], [6.3, 5.62, 16.19], [7.84, 7.42, 17.31], [8.6, 9.93, 17.31], [5.48, 6.68, 18.47], [6.26, 9.2, 18.48], [8.6, 8.49, 19.6], [7.82, 5.96, 19.6], [6.25, 7.75, 20.76], [5.48, 5.22, 20.76], [8.6, 7.02, 21.87], [7.81, 9.55, 21.87], [5.45, 8.82, 23.06], [6.27, 6.3, 23.06], [6.26, 11.34, 2.32], [5.44, 13.86, 2.33], [8.58, 12.06, 3.51], [7.8, 14.59, 3.5], [6.24, 12.78, 4.62], [5.46, 10.26, 4.62], [8.58, 13.51, 5.78], [7.79, 10.99, 5.78], [5.44, 11.7, 6.9], [6.23, 14.22, 6.9], [7.79, 12.42, 8.07], [8.57, 14.96, 8.06], [5.44, 13.16, 9.18], [6.22, 10.63, 9.19], [8.59, 11.34, 10.38], [7.77, 13.87, 10.37], [6.22, 12.07, 11.44], [5.43, 14.6, 11.46], [8.57, 12.79, 12.72], [7.72, 10.31, 12.68], [6.27, 12.1, 13.96], [5.49, 14.63, 13.95], [7.82, 13.91, 15.02], [8.64, 11.38, 15.01], [5.47, 13.19, 16.2], [6.24, 10.66, 16.18], [7.83, 12.46, 17.31], [8.61, 14.99, 17.31], [5.48, 11.72, 18.47], [6.26, 14.25, 18.48], [8.61, 13.53, 19.59], [7.82, 11.01, 19.59], [6.26, 12.79, 20.76], [5.47, 10.27, 20.76], [8.6, 12.08, 21.87], [7.81, 14.6, 21.87], [5.45, 13.87, 23.05], [6.27, 11.35, 23.06], [1.51, 1.64, 11.9]]}, "run_times": ["search for forms and paths on the learned potential PET-MAD, 20 runs (95 to 177 atoms): 2 to 2,915 s each on 8 vCPUs (AMD EPYC, Intel Xeon).", "search for forms and paths on the learned potential PET-MAD, 2 runs (175 to 177 atoms): 1,797 to 5,301 s each on 16 vCPUs (AMD EPYC, Intel Xeon).", "force constants on the learned potential PET-MAD, from which DFT's optimiser starts, 16 runs (175 to 177 atoms): 49 to 265 s each on 8 vCPUs (AMD EPYC, Intel Xeon).", "r²SCAN relaxations of forms, paths and saddles in the DFT code, 19 runs (175 to 177 atoms): 16 to 132 s each on one H100.", "r²SCAN single point, with a search for lower electronic states, in the DFT code, 16 runs (175 to 177 atoms): 61 to 85 s each on one H100.", "PBEsol stresses of the perfect crystal, for its lattice, in the DFT code (2 atoms): 13 s on 16 vCPUs (AMD EPYC).", "PBEsol single point, with a search for lower electronic states, in the DFT code, 8 runs (175 to 177 atoms): 26 to 34 s each on one H100.", "RPBE stresses of the perfect crystal, for its lattice, in the DFT code (2 atoms): 13 s on 16 vCPUs (AMD EPYC).", "RPBE single point, with a search for lower electronic states, in the DFT code, 9 runs (175 to 177 atoms): 27 to 31 s each on one H100.", "r²SCAN single point, with a search for lower electronic states, in the DFT code (176 atoms): 61 s on one H200.", "PBEsol single point, with a search for lower electronic states, in the DFT code (176 atoms): 31 s on one H200.", "r²SCAN relaxations of forms, paths and saddles in the DFT code, 6 runs (95 to 96 atoms): 194 to 857 s each on 8 vCPUs (AMD EPYC 9755).", "r²SCAN single point, with a search for lower electronic states, in the DFT code, 7 runs (95 to 96 atoms): 676 to 1,299 s each on 8 vCPUs (AMD EPYC, AMD EPYC 9755).", "PBEsol single point, with a search for lower electronic states, in the DFT code, 4 runs (95 to 96 atoms): 238 to 590 s each on 8 vCPUs (AMD EPYC, AMD EPYC 9755).", "RPBE single point, with a search for lower electronic states, in the DFT code, 4 runs (95 to 96 atoms): 251 to 630 s each on 8 vCPUs (AMD EPYC, AMD EPYC 9755)."]}